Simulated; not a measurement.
{"formula": "Li3Y2AlS6", "space_group": "C2/m", "property": "orbital make-up of the electronic states", "method": {"name": "r²SCAN, with Löwdin's projections of the states", "program": "our DFT code", "known_error": "In our tests on 61 crystals, our DFT code and VASP agreed within 0.05 eV on a centre and 1 point on a share nine times in ten, but another choice of orbitals often changes a share by 10 to 60% of itself, and typically moves a centre by 0.1 eV, or by 0.3 for an early metal's d and 0.7 for a metal's p."}, "notes": ["Our DFT code projects the states on free atoms' orbitals, made orthogonal by Löwdin's method, and our own script averages over energy, so counts and shares are approximate.", "A shell's centre is the mean energy of the middle 80% of its filled states, over all its element's atoms, and its marks are the means around their 10% and 90% points. Its count includes its share of the bonds, so a formally empty shell has one too.", "Energies are from the valence-band top, and states are counted down to −17 eV. A shell may have gaps between its marks, so its centre is a mean and needn't be a level. Weight in a distant band can pull a mark far out, and the centre too.", "The shares of the highest filled and the lowest empty state are means over any states that are degenerate with them. Those within 0.3 eV can differ, since a flatter band nearby can outweigh that state.", "The rest of the states lies in shells that aren't named, such as most elements' outer s, or in no orbital, as between the atoms. Most metals' empty p shells aren't projected on, so their neighbours' counts and shares take in part of that weight.", "The d shell of Y is wide enough to take in part of the neighbours' states, so its weight in the filled states can be too high.", "The remaining notes are on the crystal's structure and ground state.", "The gap in r²SCAN is typically 20 to 30% too narrow, by our tests."], "values": {"filled_shells": {"Y 4d": {"electrons_per_atom": 1.8, "centre_eV": null, "lower_mark_eV": null, "upper_mark_eV": -1.0}, "Al 3p": {"electrons_per_atom": 1.6, "centre_eV": null, "lower_mark_eV": null, "upper_mark_eV": -1.9}, "S 3p": {"electrons_per_atom": 4.9, "centre_eV": -1.78, "lower_mark_eV": -3.5, "upper_mark_eV": -0.5}}, "shares_within_0.3_eV_of_the_valence_band_top_percent": {"S 3p": 95, "Y 4d": 2, "Al 3p": 1, "the rest": 2}, "shares_within_0.3_eV_of_the_conduction_band_bottom_percent": {"Y 4d": 67, "S 3p": 7, "the rest": 26}, "shares_of_the_highest_filled_state_percent": {"S 3p": 98, "the rest": 2}, "shares_of_the_lowest_empty_state_percent": {"Y 4d": 68, "S 3p": 4, "the rest": 28}}, "structure": {"cell": {"a": 6.559, "b": 11.402, "c": 6.483, "beta": 109.15}, "sites": [["Li", "2a", 0, 0, 0], ["Li", "4g", 0, 0.3488, 0], ["Y", "4h", 0, 0.168, 0.5], ["Al", "2d", 0, 0.5, 0.5], ["S", "4i", 0.2706, 0, 0.7354], ["S", "8j", 0.2312, 0.3476, 0.7412]], "relaxed_in": "r²SCAN", "starting_structure": "a calculated one from the Alexandria database"}, "ground_state": {"method": "r²SCAN", "program": "our DFT code", "energy_above_hull_meV_per_atom": 67, "magnetic_order": "none"}, "notes_on_the_results": {"notes": ["Part of Y 4d lies far down, among the s bands, which pull its lower mark down to −11.5 eV, and can pull its centre too, which comes out at −3.27 eV, so neither is given as a value.", "Part of Al 3p lies far down, among the s bands, which pull its lower mark down to −11.8 eV, and can pull its centre too, which comes out at −6.32 eV, so neither is given as a value."]}, "run_times": {"this_property": ["Our DFT code, r²SCAN single point with density of states (12 atoms, 100 k-points, 900-point k-mesh for the density of states): 23 s on 16 vCPUs (Intel Xeon)."]}}